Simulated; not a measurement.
{"formula": "Gd3CoNi", "space_group": "C2/m", "property": "Bader charges", "method": {"name": "r²SCAN, with Bader's analysis of the density", "program": "our DFT code", "known_error": "In our tests on over 100 crystals, our DFT code's and VASP's mean charges of an element differed by 0.01 e in the median, and by about 0.3 e at most, in perchlorates, where our DFT code's match a calculation with all the electrons."}, "notes": ["Sites are numbered by element in the order of the structure's list, and are given only where an element's atoms differ by 0.05 e or more.", "A Bader charge is not an oxidation state: in a salt it's usually smaller, and in an alloy it also counts how the atoms share the space.", "Our own script averages the atoms' charges, and gives any maximum of the density on a bond between two like atoms of a non-metal or metalloid to those atoms.", "Electrons between the atoms, as in an electride, count as an atom's unless the density has a maximum there.", "The remaining notes are on the crystal's structure and ground state.", "r²SCAN puts the magnetic metals Cr, Fe and Co too low in energy beside many of their compounds, so one that has been made can seem unstable, most of all where that element is among its competing phases.", "r²SCAN can give a metal moments that are too large, or that the real one lacks, and can choose the wrong order."], "values": {"mean_charges_e": {"Gd": 0.95, "Co": -1.57, "Ni": -1.28}, "charges_of_unlike_sites_e": {"Gd1": 0.68, "Gd2": 0.95, "Gd3": 1.22}, "mean_basin_volumes_Å3": {"Gd": 23.4, "Co": 25.1, "Ni": 21.2}}, "structure": {"cell": {"a": 13.343, "b": 3.763, "c": 9.741, "beta": 107.79}, "sites": [["Gd", "4i", 0.1016, 0, 0.1767], ["Gd", "4i", 0.3588, 0, 0.132], ["Gd", "4i", 0.3682, 0, 0.5059], ["Co", "4i", 0.2366, 0, 0.7255], ["Ni", "4i", 0.0395, 0, 0.6353]], "relaxed_in": "r²SCAN", "starting_structure": "a measured one from the Crystallography Open Database"}, "ground_state": {"method": "r²SCAN", "program": "our DFT code", "energy_above_hull_meV_per_atom": 19, "magnetic_order": "ferrimagnetic"}, "run_times": {"this_property": ["Our DFT code, r²SCAN single point with Bader charges (10 atoms, 400 k-points, spin-polarised): 1.7 min on 16 vCPUs (AMD EPYC)."]}}